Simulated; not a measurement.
{"series": "The ions of Zr(vinyl)₄₋ₙ(OMe)ₙ, in the gas", "what_changes": "the number of vinyl ligands that OMe replaces, n", "about": "These values are gathered from the members' own records, and the series may have further members that aren't given here. A pair of members is compared in the methods that have both. The methods disagree on it if two put it in opposite orders, each by more than any stated margin, and it's otherwise too close to tell if one is within that margin. Signs are counted likewise. A percentage is null where the mean size is within the margin. Agreement between methods doesn't show that they're right.", "quantities": [{"quantity": "the vertical ionisation energy, in eV", "methods_and_checks": ["Single points in PySCF, in a triple-zeta basis with diffuse functions (quadruple zeta for CCSD(T)), on ωB97X-D3(BJ) structures, with a shared spin–orbit shift and, unless the value is vertical, zero-point energy. A member may never have been made. The check that follows covers only the members that are marked as within it. On 24 measured vertical ionisation energies of transition metals' compounds (d⁰ and d¹⁰ halides and oxides, metallocenes and two carbonyls), ωB97M-V is off by a mean of 0.22 eV (2.3%), which passes the limit of 5% that was set beforehand, as do its trends."], "members": [{"member": "Zr(vinyl)4", "ωB97M-V": 8.99, "PBE0-D3(BJ)": 8.59, "r²SCAN-D4": 8.25, "B2GP-PLYP-D3(BJ)": 8.78, "CCSD(T)": 9.01}, {"member": "Zr(vinyl)(OMe)3", "ωB97M-V": 9.07, "PBE0-D3(BJ)": 8.76, "r²SCAN-D4": 8.4, "B2GP-PLYP-D3(BJ)": 8.95}, {"member": "Zr(OMe)4", "ωB97M-V": 9.69, "PBE0-D3(BJ)": 9.07, "r²SCAN-D4": 8.56, "B2GP-PLYP-D3(BJ)": 9.59, "CCSD(T)": 9.77}], "agreement": {"margin": 0.05, "all methods": {"on_each_member's_sign": {"agree": 3, "disagree": 0}, "on_each_pair's_order": {"agree": 3, "disagree": 0}}, "PBE0-D3(BJ) against ωB97M-V": {"on_each_member's_sign": {"agree": 3, "disagree": 0}, "on_each_pair's_order": {"agree": 3, "disagree": 0}, "mean_difference": -0.443, "mean_absolute_difference_as_percent_of_the_mean_size": 4.8, "mean_absolute_difference_in_changes_between_members_as_percent_of_their_mean_size": 44.3}, "r²SCAN-D4 against ωB97M-V": {"on_each_member's_sign": {"agree": 3, "disagree": 0}, "on_each_pair's_order": {"agree": 3, "disagree": 0}, "mean_difference": -0.847, "mean_absolute_difference_as_percent_of_the_mean_size": 9.2, "mean_absolute_difference_in_changes_between_members_as_percent_of_their_mean_size": 65.7}, "B2GP-PLYP-D3(BJ) against ωB97M-V": {"on_each_member's_sign": {"agree": 3, "disagree": 0}, "on_each_pair's_order": {"agree": 3, "disagree": 0}, "mean_difference": -0.143, "mean_absolute_difference_as_percent_of_the_mean_size": 1.5, "mean_absolute_difference_in_changes_between_members_as_percent_of_their_mean_size": 15.7}, "CCSD(T) against ωB97M-V": {"on_each_member's_sign": {"agree": 2, "disagree": 0}, "on_each_pair's_order": {"agree": 1, "disagree": 0}, "mean_difference": 0.05, "mean_absolute_difference_as_percent_of_the_mean_size": 0.5, "mean_absolute_difference_in_changes_between_members_as_percent_of_their_mean_size": 8.6}}}, {"quantity": "the adiabatic ionisation energy, in eV", "methods_and_checks": ["Single points in PySCF, in a triple-zeta basis with diffuse functions (quadruple zeta for CCSD(T)), on ωB97X-D3(BJ) structures, with a shared spin–orbit shift and, unless the value is vertical, zero-point energy. A member may never have been made. Each ion has the lowest form that any start reached. Other isomers weren't searched for, and may lie lower. The check that follows covers only the members that are marked as within it. On 23 measured adiabatic ionisation energies of transition metals' compounds (small oxides, carbonyls, Cp compounds and three monofluorides), ωB97M-V is off by a mean of 0.22 eV (2.9%), which passes the limit of 5% that was set beforehand, as do its trends."], "members": [{"member": "Zr(vinyl)4", "note": "Zr(vinyl)4⁺ has 2 new Zr–H contacts at a bonding distance (2.17, 2.18 Å) and 1 new C–C contact at a bonding distance (1.43 Å). So this value isn't comparable with an intact ion's.", "ωB97M-V": 5.22, "PBE0-D3(BJ)": 4.93, "r²SCAN-D4": 5.01, "B2GP-PLYP-D3(BJ)": 5.21, "CCSD(T)": 5.34}, {"member": "Zr(vinyl)(OMe)3", "ωB97M-V": 8.02, "PBE0-D3(BJ)": 7.89, "r²SCAN-D4": 7.74, "B2GP-PLYP-D3(BJ)": 7.93}, {"member": "Zr(OMe)4", "note": "In r²SCAN-D4 the adiabatic ionisation energy is above the vertical one, by up to 0.13 eV in electronic energy, which a method's own lowest structures and states couldn't give. These are single points on ωB97X-D3(BJ)'s, so at least one of the two values is poor there.", "ωB97M-V": 9.0, "PBE0-D3(BJ)": 8.83, "r²SCAN-D4": 8.66, "B2GP-PLYP-D3(BJ)": 9.04, "CCSD(T)": 9.13}], "agreement": {"margin": 0.05, "all methods": {"on_each_member's_sign": {"agree": 3, "disagree": 0}, "on_each_pair's_order": {"agree": 3, "disagree": 0}}, "PBE0-D3(BJ) against ωB97M-V": {"on_each_member's_sign": {"agree": 3, "disagree": 0}, "on_each_pair's_order": {"agree": 3, "disagree": 0}, "mean_difference": -0.197, "mean_absolute_difference_as_percent_of_the_mean_size": 2.7, "mean_absolute_difference_in_changes_between_members_as_percent_of_their_mean_size": 4.2}, "r²SCAN-D4 against ωB97M-V": {"on_each_member's_sign": {"agree": 3, "disagree": 0}, "on_each_pair's_order": {"agree": 3, "disagree": 0}, "mean_difference": -0.277, "mean_absolute_difference_as_percent_of_the_mean_size": 3.7, "mean_absolute_difference_in_changes_between_members_as_percent_of_their_mean_size": 3.4}, "B2GP-PLYP-D3(BJ) against ωB97M-V": {"on_each_member's_sign": {"agree": 3, "disagree": 0}, "on_each_pair's_order": {"agree": 3, "disagree": 0}, "mean_difference": -0.02, "mean_absolute_difference_as_percent_of_the_mean_size": 0.6, "mean_absolute_difference_in_changes_between_members_as_percent_of_their_mean_size": 3.4}, "CCSD(T) against ωB97M-V": {"on_each_member's_sign": {"agree": 2, "disagree": 0}, "on_each_pair's_order": {"agree": 1, "disagree": 0}, "mean_difference": 0.125, "mean_absolute_difference_as_percent_of_the_mean_size": 1.8, "mean_absolute_difference_in_changes_between_members_as_percent_of_their_mean_size": 0.3}}}, {"quantity": "the adiabatic electron affinity, in eV", "methods_and_checks": ["Single points in PySCF, in a triple-zeta basis with diffuse functions (quadruple zeta for CCSD(T)), on ωB97X-D3(BJ) structures, with a shared spin–orbit shift and, unless the value is vertical, zero-point energy. A member may never have been made. Each ion has the lowest form that any start reached. Other isomers weren't searched for, and may lie lower. The check that follows covers only the members that are marked as within it. On 36 measured adiabatic electron affinities of transition metals' compounds (mostly oxides and carbonyls, with only two halides), ωB97M-V is off by a mean of 0.20 eV (9.8%), which passes the limit of 12% that was set beforehand, as do its trends."], "members": [{"member": "Zr(vinyl)4", "ωB97M-V": 0.52, "PBE0-D3(BJ)": 0.75, "r²SCAN-D4": 0.75, "B2GP-PLYP-D3(BJ)": 0.5, "CCSD(T)": 0.56}, {"member": "Zr(vinyl)(OMe)3", "note": "In ωB97M-V the anion lies above the neutral and a free electron, so it's at best metastable.", "ωB97M-V": -0.31, "PBE0-D3(BJ)": -0.24, "r²SCAN-D4": -0.15, "B2GP-PLYP-D3(BJ)": -0.41}, {"member": "Zr(OMe)4", "note": "In ωB97M-V the anion lies above the neutral and a free electron, so it's at best metastable.", "ωB97M-V": -0.54, "PBE0-D3(BJ)": -0.5, "r²SCAN-D4": -0.35, "B2GP-PLYP-D3(BJ)": -0.62, "CCSD(T)": -0.55}], "agreement": {"margin": 0.05, "all methods": {"on_each_member's_sign": {"agree": 3, "disagree": 0}, "on_each_pair's_order": {"agree": 3, "disagree": 0}}, "PBE0-D3(BJ) against ωB97M-V": {"on_each_member's_sign": {"agree": 3, "disagree": 0}, "on_each_pair's_order": {"agree": 3, "disagree": 0}, "mean_difference": 0.113, "mean_absolute_difference_as_percent_of_the_mean_size": 24.8, "mean_absolute_difference_in_changes_between_members_as_percent_of_their_mean_size": 17.9}, "r²SCAN-D4 against ωB97M-V": {"on_each_member's_sign": {"agree": 3, "disagree": 0}, "on_each_pair's_order": {"agree": 3, "disagree": 0}, "mean_difference": 0.193, "mean_absolute_difference_as_percent_of_the_mean_size": 42.3, "mean_absolute_difference_in_changes_between_members_as_percent_of_their_mean_size": 6.6}, "B2GP-PLYP-D3(BJ) against ωB97M-V": {"on_each_member's_sign": {"agree": 3, "disagree": 0}, "on_each_pair's_order": {"agree": 3, "disagree": 0}, "mean_difference": -0.0667, "mean_absolute_difference_as_percent_of_the_mean_size": 14.6, "mean_absolute_difference_in_changes_between_members_as_percent_of_their_mean_size": 7.5}, "CCSD(T) against ωB97M-V": {"on_each_member's_sign": {"agree": 2, "disagree": 0}, "on_each_pair's_order": {"agree": 1, "disagree": 0}, "mean_difference": 0.015, "mean_absolute_difference_as_percent_of_the_mean_size": 4.7, "mean_absolute_difference_in_changes_between_members_as_percent_of_their_mean_size": 4.7}}}, {"quantity": "the peak of the total cross section for ionisation by electrons, in Å²", "methods_and_checks": ["The binary-encounter-Bethe (BEB) model, on PySCF's Hartree–Fock orbitals with its threshold moved to DFT's ionisation energy, or on G₀W₀'s levels from ωB97X-D3(BJ). Both have core potentials beyond Ne. On 1 measured peak cross section of a transition metal's compound, BEB on Hartree–Fock's levels is off by 0.30 Å² (2.0%), but that is too few to judge."], "members": [{"member": "Zr(vinyl)4", "BEB on Hartree–Fock's levels": 24.3, "BEB on G₀W₀'s levels": 27.3}, {"member": "Zr(vinyl)(OMe)3", "BEB on Hartree–Fock's levels": 21.8, "BEB on G₀W₀'s levels": 25.2}, {"member": "Zr(OMe)4", "BEB on Hartree–Fock's levels": 21.6, "BEB on G₀W₀'s levels": 24.6}], "agreement": {"BEB on G₀W₀'s levels against BEB on Hartree–Fock's levels": {"on_each_member's_sign": {"agree": 3, "disagree": 0}, "on_each_pair's_order": {"agree": 3, "disagree": 0}, "mean_difference": 3.13, "mean_absolute_difference_as_percent_of_the_mean_size": 13.9, "mean_absolute_difference_in_changes_between_members_as_percent_of_their_mean_size": 14.8}}}, {"quantity": "the mean static electronic polarisability, in Å³", "methods_and_checks": ["ωB97M-V without its VV10 term, in PySCF, with all electrons in x2c-TZVPPall and diffuse functions. The polarisability is the electronic part alone, from the dipole in small static fields. The check that follows covers only the members that are marked as within it. On 16 measured polarisabilities (of hydrides, halides, three metallocenes and OsO4), ωB97M-V is off by a mean of 0.31 Å³ (3.6%), which passes the limit of 6% that was set beforehand, as do its trends."], "members": [{"member": "Zr(vinyl)4", "ωB97M-V": 21.1}, {"member": "Zr(vinyl)(OMe)3", "ωB97M-V": 18.3}, {"member": "Zr(OMe)4", "ωB97M-V": 17.0}]}]}